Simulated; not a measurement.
{"formula": "Al2(SeO3)3", "space_group": "P6_3/m", "property": "surface energy and band edges", "of": {"face": "(1 0 -1 0)", "termination": "O, with Se at 1.11 Å and 2 O at 2.08 Å beneath it as cut"}, "method": {"name": "r²SCAN on a slab, with HSE06 for the band edges that are marked so", "program": "dft", "known_error": "In our tests on ten faces, ionisation energies were on average 0.4 eV off in HSE06 and 0.8 in r²SCAN, and up to 1.1 and 1.7 too low (MgO), and seven faces' affinities 0.3 and 0.4 eV off on average, and up to 0.9 and 1.2; the surface energy is untested."}, "notes": ["The band edges are the crystal's own, and leave out the face's states in the gap.", "The cut isn't flat, but goes round some atoms.", "The cut breaks 7.2 Al–O (1.97 Å) bonds per nm², for the two new faces together.", "The slab is bare and stoichiometric. A learned potential (PET-OMat) chose its cut and starting positions, from which r²SCAN relaxed it, with its middle held. A reconstruction may have been missed.", "The remaining notes are on the crystal's structure and ground state.", "The gap in r²SCAN is typically 20 to 30% too narrow, by our tests."], "values": {"surface_energy_J_per_m2": 0.51, "ionisation_energy_eV": 8.3, "electron_affinity_eV": 2.96, "ionisation_energy_hse06_eV": 8.96, "electron_affinity_hse06_eV": 2.58, "gap_at_face_eV": 3.86, "filled_surface_states_above_valence_top_eV": 1.33, "empty_surface_states_below_conduction_bottom_eV": 0.15, "tensile_surface_stress_averaged_over_directions_N_per_m": -0.5, "outer_atoms_move_out_from_slab_middle_A": {"O": -0.41}}, "structure": {"cell": {"a": 7.749, "c": 7.12}, "sites": [["Al", "4f", "1/3", "2/3", 0.0562], ["Se", "6h", 0.3119, 0.0389, 0.25], ["O", "6h", 0.1264, 0.5302, 0.25], ["O", "12i", 0.1836, 0.755, 0.5646]], "relaxed_in": "r²SCAN", "starting_structure": "a guess, made by putting other elements into another crystal's structure, and relaxing or resizing it with learned potentials", "slab": {"atoms": 84, "thickness_A": 20.1, "surface_cell": {"a": 7.12, "b": 7.75, "gamma": 90.0}}}, "ground_state": {"method": "r²SCAN", "program": "dft", "energy_above_hull_meV_per_atom": 0, "magnetic_order": "none"}, "run_times": {"this_property": ["The learned potential PET-OMat, first guess at the structure, which DFT may not use (28 atoms): 10 s on 4 vCPUs (AMD EPYC).", "The learned potential PET-OMat, screening and relaxations of candidate slabs, 4 runs: from 3.6 min (at most 128 atoms, 1 face) to 14 min (at most 200 atoms, 5 faces) on 16 vCPUs (AMD EPYC), summing to 36 min.", "r²SCAN relaxation in a fixed cell, 6 runs (cell with vacuum): from 19 s (56 atoms, 9 k-points, 8 steps) to 1.9 min (168 atoms, 4 k-points, 6 steps) on 16 vCPUs, summing to 6.3 min.", "r²SCAN single point, 8 runs (cell with vacuum): from 13 s (56 atoms, 9 k-points) to 2.6 min (168 atoms, 4 k-points) on 16 vCPUs, summing to 5.4 min.", "r²SCAN single point, 4 runs: from 16 s (56 atoms, 4 k-points, cell with vacuum) to 50 s (28 atoms, 40 k-points) on 4 vCPUs, summing to 2.2 min.", "r²SCAN single point with band energies, 3 runs (cell with vacuum): from 27 s (84 atoms, 9 k-points, bands at 16 k-points) to 4.4 min (168 atoms, 4 k-points, bands at 14 k-points) on 16 vCPUs, summing to 6.7 min.", "r²SCAN single point with band energies (28 atoms, 3×3×3 k-mesh, bands at 1 k-point): 19 s on 4 vCPUs (Intel Xeon).", "HSE06 single point with band energies (28 atoms, 3×3×3 k-mesh, bands at 5 k-points): 30 s on 16 vCPUs (AMD EPYC).", "HSE06 single point, 3 runs (cell with vacuum): from 55 s (56 atoms, 4 k-points) to 4.1 min (84 atoms, 4 k-points) on 16 vCPUs, summing to 6.8 min.", "Together these used 17 vCPU-hours.", "These runs were for 3 cuts of its faces together."]}}